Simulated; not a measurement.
{"formula": "La4Mn6O19", "space_group": "I23", "property": "plasma frequency and Fermi velocity", "method": {"name": "r²SCAN+U (U = 1.7 eV on Mn)", "program": "The DFT code and BoltzTraP2 26.3.1", "known_error": "In our tests on 28 metals, its plasma frequencies missed the measured ones by 13% in the median and were mostly too high, most of all in the magnets Fe and FeSn, at 1.7 and 2.6 times the measured."}, "notes": ["BoltzTraP2 interpolated the bands from 98 irreducible k-points. The sums over the Fermi surface are at 300 K, without spin–orbit coupling. The plasma frequency is Drude's, unscreened. All electrons are taken to have one mean free path λ, which isn't calculated. Correlations that make electrons heavier are left out.", "These figures depend on the U, and this method can leave a real Mott insulator metallic.", "These are the figures of the magnetic order that is given, and can change much with that order.", "The remaining notes are on the crystal's structure and ground state.", "r²SCAN+U can choose the wrong magnetic order, or give one to a crystal that really has none."], "caution": "The crystal's structure or ground state is in some doubt; see the notes after the results.", "values": {"plasma_frequency_eV": 0.45, "rms_fermi_velocity_1e5_m_per_s": 0.39, "resistivity_times_mean_free_path_1e-16_ohm_m2": 105, "spin_polarisation_of_current_percent": 100}, "structure": {"cell": {"a": 8.781}, "sites": [["La", "8c", 0.1642, 0.1642, 0.1642], ["Mn", "12e", 0.3411, 0.5, 0], ["O", "2a", 0, 0, 0], ["O", "12d", 0.3555, 0, 0], ["O", "24f", 0.0357, 0.3322, 0.7125]], "relaxed_in": "r²SCAN+U (U = 1.7 eV on Mn)", "starting_structure": "a guess, made by putting other elements into another crystal's structure, and relaxing or resizing it with learned potentials"}, "ground_state": {"method": "r²SCAN+U", "program": "dft", "energy_above_hull_meV_per_atom": 0, "magnetic_order": "ferromagnetic"}, "notes_on_the_results": {"notes": ["The mean plasma frequency is 0.45 eV for the majority spin and 0.00 eV for the minority spin, which add in squares. In these sums the two spins have 0.59 and 0.00 states per eV and atom. With one relaxation time, the current's spin polarisation is 100%, in favour of the majority spin.", "The remaining notes are on the crystal's structure and ground state.", "The ground state's Fermi level lies about 0.1 eV below a gap of about 2.1 eV, with 2 holes between them for every 29 atoms.", "The crystal comes out as a metal with its U, which suits insulators: a U favours moments, and an order of charges or orbitals that would open a gap can be missed."]}, "run_times": {"this_property": ["r²SCAN+U single point with band energies, 7 runs (29 atoms, 256 k-points, spin-polarised): from 42 s (bands at 45 k-points) to 4.2 min (bands at 160 k-points) on 16 vCPUs, summing to 18 min.", "BoltzTraP2, band interpolation and Boltzmann transport, 3 runs (29 atoms, 14 bands): from 5 s (18 irreducible k-points) to 5 s (98 irreducible k-points) on 4 vCPUs (AMD EPYC), summing to 15 s.", "Together these used 4.7 vCPU-hours."]}}